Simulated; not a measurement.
{"fragment": "Nb(CH3)3Cl2", "formula": "NbC3H9Cl2", "covered_by": "I*, 8 in the cell, or 5.2 a nm²", "face": "NbSi₂(10-12)", "about": "Part of a network of reactions for the thermal atomic layer deposition of NbSi2 on itself. The slab was cut from the crystal at rev-vdW-DF2's lattice (a = 4.810, c = 6.607 Å), and is 7.6 Å thick, with its lowest 52% of atoms held and Si outermost. In rev-vdW-DF2 it had the lowest surface energy, by only 1 to 3%, of 24 endings of 6 low-index faces that aren't polar, each in its smallest cell, at chemical potentials midway between those of the film's equilibria with its two neighbouring solids. In rev-vdW-DF2's tests of this slab with Cl, CO and an adatom, a finer k-mesh than the energies' moved an energy of adsorption by up to 0.006 eV (0.5%), a wider cell (where the site was the same) by 0.01 eV (1.0%), and more held layers by 0.03 eV (2.5%), where the percentages are of those energies' mean size.", "method": "Plane-wave PAW DFT in our DFT code. rev-vdW-DF2 made the structures and vibrations, from starts that learned potentials proposed, and r²SCAN+rVV10, optB88-vdW and RPBE are single points on those structures. optB88-vdW is close kin to rev-vdW-DF2, so their agreement shows little. RPBE has no dispersion, so it binds large fragments too weakly, to the slab and to each other. A star marks what is adsorbed. Energies are electronic, with no zero-point energy unless they say so. PET-MAD ran with D3 dispersion. The slab is Nb27Si60, with its lowest 45 atoms held, in a cell of 1.53 nm² by 27.5 Å, with a dipole correction. Its k-mesh is 2×2 shifted for structures and 3×3 shifted for energies, which are extrapolated from a Gaussian smearing of 0.2 eV. Each energy had a search for lower electronic states. rev-vdW-DF2's also tested for a magnet, and the other methods have spin only where it found one. In a bond or a structure the slab's atoms are marked (s) and the layer's (l), and z is from the slab's highest atom under the layer alone. Atoms count as bonded within 1.22 times the sum of their covalent radii plus 0.1 Å, and hollows of different stacking aren't told apart. Wavenumbers are with the slab held still, so by the reduced mass the stretch of a bond to one of its atoms is too low, by up to about half where that atom is much the lighter. The layer is held still too, so the stretch of a heavy atom's bond to one of its light atoms can be several times too low. The layer's copies are spectators, and whatever the equation names is added to them. Every structure has that same count, which stay whole on the slab but are arranged anew, and its energy is taken against the layer alone, as its own search arranged it, which needn't be the lowest way. What is added can squeeze the spectators into the rest of a small cell, which can cost more than on a wide face at this coverage. Only a metal atom that is added, bare or in a complex, may bond to spectators, and not if one of its ligands is their like. Any other bond to one counts as another species, and so as another step. Whether such a layer would form, or last at a process's temperature, isn't tested here.", "the_layer_alone_in_rev-vdW-DF2": {"copies_by_their_bonds": {"I to 1 Nb and 1 Si": 6, "I to 1 Si": 2}}, "known_errors": ["Against 9 binding energies of H, O and small molecules on Ru, Rh and Ir, derived from measurements, the mean absolute error was 0.33 eV (29% of the mean size) in rev-vdW-DF2, 0.49 (43%) in r²SCAN+rVV10, 0.33 (29%) in optB88-vdW and 0.29 (25%) in RPBE. In rev-vdW-DF2, all of them were too strong. RPBE's error is mostly that of NH₃ and two alkanes, which it binds too weakly or not at all. In rev-vdW-DF2, 7 differences between them of over 0.2 eV (0.61 on average) were 25% off, and 100% had the right sign. So rev-vdW-DF2 missed our pass mark (0.2 eV and 25%, with differences under 50% off and 85% right in sign). Trends between faces are barely tested. No measured case had a halogen, a precursor or a large ligand, or was on Mo or a compound.", "In all 26 whole reactions that were checked against tabulated enthalpies (of metal halides, carbonyls and RuO₄), all four methods put the way from the gaseous precursor to the film too far uphill, by a mean 1.6 to 1.9 eV a molecule (47% to 57% of the mean size). Their spread doesn't show this error, and how it's shared among the steps is unknown.", "That check is of clean faces. Among spectators only two values were checked, water's binding among O on Ru and CO's barrier to burning among O on Rh (with 0.44 of a layer, against the measured 0.5), and the mean absolute error was 0.18 eV (20% of the mean size) in rev-vdW-DF2, 0.33 (37%) in r²SCAN+rVV10, 0.18 (21%) in optB88-vdW and 0.27 (30%) in RPBE. These are too few for a pass.", "A lower arrangement may exist. A fragment that is no step's reactant has seldom had such a start.", "Of 161 random states and tops on covered faces, a search twice as long from another seed found one lower by over 0.1 eV for 29 (18%), by 1.12 eV at most, and only a higher one for 25. It found one for 1 of the 2 that had none.", "In 14 random cases with no spin in the narrower cells, VASP's r²SCAN+rVV10 gave the saddles' heights over their two ends within 0.008 eV of this program's on average (1.0% of their mean size), and 0.04 eV at worst."], "search": "The learned potential PET-MAD relaxed 112 starts, and then 96 changes to the lowest. The starts brought the free molecule down onto the layer or into a hole in it, or took its poses from the clean face, so a lower form may lie behind a barrier. Some were set aside, as one of the slab's atoms left its site (8 starts). Another learned potential relaxed the lowest again. DFT relaxed 6 of the proposed structures.", "reaction": "Nb(CH3)3Cl2(g) → Nb(CH3)3Cl2*", "its_energy_eV": {"covered": {"rev-vdW-DF2": -0.65, "r²SCAN+rVV10": -0.69, "optB88-vdW": -0.82, "RPBE": 0.21, "range": "1.03 eV, 174% of their mean size (0.17 eV without RPBE)", "signs": "differ, but only by RPBE's"}, "clean": {"rev-vdW-DF2": -1.72, "r²SCAN+rVV10": -1.68, "optB88-vdW": -1.56, "RPBE": 0.41}}, "rise_from_the_clean_face_eV": {"rev-vdW-DF2": 1.07, "r²SCAN+rVV10": 0.99, "optB88-vdW": 0.74, "RPBE": -0.2, "range": "1.27 eV, 169% of their mean size (0.33 eV without RPBE)", "signs": "differ, but only by RPBE's"}, "in_rev-vdW-DF2": {"bonded": "no bond to the slab", "bonded_on_the_clean_face": "Nb to 3 Nb and 3 Si; C to 1 Si; C to 1 Nb; H to 1 Nb; Cl to 1 Nb (×2)", "bonds_to_the_slab_Å": "none, and the nearest contact is 2.74 Å", "own_bonds_Å": {"Nb1–C2": 2.14, "Nb1–C6": 2.17, "Nb1–C10": 2.15, "Nb1–Cl14": 2.33, "Nb1–Cl15": 2.33}, "bader_charge_e": -0.02, "bader_charges_e": {"Nb1": 2.1, "C2": -0.41, "C6": -0.43, "C10": -0.41, "Cl14": -0.55, "Cl15": -0.54}, "work_function_eV": {"the_layer_alone": 4.75, "with_it": 4.56}, "wavenumbers_cm-1": "18 22 24 39 41 44 55 63 87 101 139 171 189 199 212 235 319 362 489 503 504 520 600 616 646 702 714 1068 1134 1144 1349 1361 1363 1366 1370 1374 2891 2916 2923 2985 3003 3004 3035 3037 3038", "to_the_nearest_spectators_Å": ["H13–I(l) 3.31", "H4–I(l) 3.65", "Cl14–I(l) 3.93"], "structure_Å": "Nb1 0.00 0.00 4.75; C2 -1.45 -1.09 5.90; H3 -1.05 -2.07 6.20; H4 -2.34 -1.24 5.26; H5 -1.73 -0.51 6.78; C6 -0.26 0.16 2.60; H7 0.27 -0.64 2.07; H8 0.15 1.15 2.33; H9 -1.34 0.13 2.43; C10 1.58 1.07 5.73; H11 1.18 1.61 6.60; H12 2.39 0.40 6.04; H13 1.97 1.81 5.00; Cl14 1.36 -1.87 4.43; Cl15 -1.33 1.92 4.88; I(l) 2.89 3.71 2.44; I(l) -3.50 -3.28 2.47; I(l) 3.50 -0.58 1.40"}, "notes": ["Nb(CH3)3Cl2* is bound differently on the clean face (Nb to 3 Nb and 3 Si; C to 1 Si; C to 1 Nb; H to 1 Nb; Cl to 1 Nb (×2)), so the two faces' values are of unlike states."], "run_times": ["a search for a fragment's layers with the learned potential PET-MAD (103 atoms): 1,825 s on 16 vCPUs (AMD EPYC).", "anneals by molecular dynamics, and relaxations with a learned potential, and not DFT (95 atoms): 102 s on one shared H100.", "relaxations with a learned potential, and not DFT, 2 runs (95 to 110 atoms): 1 to 2 s each on one shared H100.", "rev-vdW-DF2 relaxation of a slab in our DFT code, 10 runs (95 to 110 atoms): 98 to 784 s each on 16 vCPUs (AMD EPYC, Intel Xeon).", "rev-vdW-DF2 single point on a slab in our DFT code, with a search for lower electronic states, 6 runs (95 to 110 atoms): 25 to 365 s each on 16 vCPUs (AMD EPYC).", "a search for a fragment's poses with the learned potential PET-MAD (102 atoms): 1,352 s on 16 vCPUs (AMD EPYC).", "a search for a fragment's poses among spectators with the learned potential PET-MAD (110 atoms): 1,518 s on 16 vCPUs (AMD EPYC).", "r²SCAN+rVV10 single point on a slab in our DFT code, with a search for lower electronic states, 4 runs (95 to 110 atoms): 170 to 528 s each on 16 vCPUs (AMD EPYC, Intel Xeon).", "optB88-vdW single point on a slab in our DFT code, with a search for lower electronic states, 4 runs (95 to 110 atoms): 76 to 91 s each on 16 vCPUs (AMD EPYC, Intel Xeon).", "RPBE single point on a slab in our DFT code, with a search for lower electronic states, 4 runs (95 to 110 atoms): 53 to 89 s each on 16 vCPUs (AMD EPYC, Intel Xeon).", "rev-vdW-DF2 force constants of an adsorbate by finite differences in our DFT code, 3 runs (110 atoms): 524 to 1,323 s each on 16 vCPUs (AMD EPYC, Intel Xeon).", "rev-vdW-DF2 relaxation with a molecule's height held in our DFT code, with the learned potential PET-MAD choosing the steps, 2 runs (110 atoms): 259 to 268 s each on 16 vCPUs (AMD EPYC, Intel Xeon)."]}